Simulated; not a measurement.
{"formula": "Mg6SiO8", "space_group": "Fm-3m", "property": "Seebeck coefficient against doping and temperature", "of": {"carriers": "electrons"}, "method": {"name": "Boltzmann equation at a constant relaxation time, on HSE06's bands with spin–orbit coupling, as our own script fitted them to its levels and r²SCAN's", "program": "The DFT code and BoltzTraP2 26.3.1"}, "notes": ["BoltzTraP2 interpolated the bands from 76 k-points that symmetry leaves distinct, and misses further points near the edges by about 1 meV.", "Each mass is that of one parabolic band with as many electrons and the same conductivity or Seebeck coefficient.", "While one sign of carrier conducts, the coefficient depends on how the relaxation time changes with energy, and not on its length. The second set of values has scattering in proportion to the density of states, which in doped crystals missed measurements by more, nearly always falling short, and sometimes had the wrong sign.", "The highest power factor is sought among the dopings of 10¹⁷ to 10²¹ per cm³ that give the coefficient the carriers' own sign, and leave the Fermi level within 0.5 eV of the gap.", "Doping only moves the Fermi level in the static crystal's bands, which is crude at 10²¹ per cm³. Phonon drag and polarons are left out, and whether the crystal can be so doped or so heated isn't calculated.", "The remaining notes are on the crystal's structure and ground state.", "The gap in r²SCAN is typically 20 to 30% too narrow, by our tests."], "caution": "Some of these results are doubtful; see the notes after them.", "values": {"net_doping_per_cm3": [1e+18, 1e+19, 1e+20, 1e+21], "seebeck_coefficient_microvolt_per_K": {"300 K": [-372, -184, -54, null], "600 K": [-462, -267, -102, null], "900 K": [-515, -319, -141, null]}, "seebeck_coefficient_with_scattering_by_density_of_states_microvolt_per_K": {"300 K": [-323, -144, -34, null], "600 K": [-413, -222, -69, null], "900 K": [-466, -271, -101, null]}, "conductivity_over_relaxation_time_1e18_per_ohm_m_s": {"300 K": [0.072, 0.71, 6.8, null], "600 K": [0.07, 0.7, 6.7, null], "900 K": [0.068, 0.68, 6.6, null]}, "fermi_level_above_the_conduction_band_bottom_eV": {"300 K": [-0.04, 0.03, 0.19, null], "600 K": [-0.15, -0.02, 0.18, null], "900 K": [-0.27, -0.08, 0.16, null]}, "conductivity_mass_in_electron_masses": {"300 K": [0.39, 0.4, 0.42, null], "600 K": [0.4, 0.41, 0.42, null], "900 K": [0.41, 0.41, 0.43, null]}, "seebeck_mass_in_electron_masses": {"300 K": [0.39, 0.39, 0.4, null], "600 K": [0.39, 0.39, 0.4, null], "900 K": [0.39, 0.4, 0.4, null]}, "highest_power_factor_over_relaxation_time_1e10_W_per_m_K2_s": {"300 K": 2.6, "600 K": 7.2, "900 K": 13}, "doping_at_that_power_factor_per_cm3": {"300 K": 2e+19, "600 K": 6e+19, "900 K": 1e+20}, "seebeck_coefficient_at_that_power_factor_microvolt_per_K": {"300 K": -130, "600 K": -132, "900 K": -136}, "gap_of_these_bands_eV": 6.83}, "structure": {"cell": {"a": 8.307}, "sites": [["Mg", "24d", 0, 0.25, 0.25], ["Si", "4a", 0, 0, 0], ["O", "8c", 0.25, 0.25, 0.25], ["O", "24e", 0.2188, 0, 0]], "relaxed_in": "r²SCAN", "starting_structure": "a calculated one from the Alexandria database"}, "ground_state": {"method": "r²SCAN", "program": "dft", "energy_above_hull_meV_per_atom": 45, "magnetic_order": "none"}, "notes_on_the_results": {"notes": ["The bands are r²SCAN's, corrected by a fit to HSE06's own levels at 36 k-points. Near the edges the fit misses a point that is left out of it by about 2 meV, on average.", "The bands have a gap of 6.83 eV, against a gap of 5.86 eV in r²SCAN with spin–orbit coupling.", "Within 0.3 eV of their bottom, the conduction bands have minima at Γ (one valley).", "A null Seebeck coefficient at one doping is where the Fermi level would lie over 0.5 eV beyond the gap, which wasn't calculated."], "on_the_method": {"known_error": "In our only tests with gaps over 1 eV in r²SCAN, on three oxides and TiCoSb, whose gaps reach 2.2 eV, it fell short of all 14 measured coefficients, typically by a third."}}, "run_times": {"this_property": ["r²SCAN+SOC single point with band energies, 2 runs (15 atoms, 4×4×4 k-mesh): 6 s (bands at 20 k-points) and 10 s (bands at 60 k-points) on 16 vCPUs (AMD EPYC).", "r²SCAN+SOC single point with band energies, 3 runs (15 atoms, 4×4×4 k-mesh): from 11 s (bands at 4 k-points) to 14 s (bands at 10 k-points) on 4 vCPUs (AMD EPYC), summing to 36 s.", "Gaussian-process model of a hybrid's correction to the bands, 3 runs: 1 to 2 s each on 4 vCPUs (AMD EPYC), summing to 5 s.", "HSE06+SOC single point with band energies, 2 runs (15 atoms, 3×3×3 k-mesh, light settings): 65 s (bands at 18 k-points) and 67 s (bands at 14 k-points) on 16 vCPUs (AMD EPYC).", "BoltzTraP2, band interpolation and Boltzmann transport (15 atoms, 12 bands, 76 irreducible k-points): 10 s on 4 vCPUs (AMD EPYC).", "BoltzTraP2, band interpolation and search for valleys (15 atoms, 12 bands, 76 irreducible k-points): 4 s on 4 vCPUs (AMD EPYC).", "Together these used 43 vCPU-minutes."]}}